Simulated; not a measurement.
{"formula": "CrMn6Co5", "space_group": "Cmmm", "property": "Bader charges", "method": {"name": "r²SCAN, with Bader's analysis of the density", "program": "our DFT code", "known_error": "In our tests on over 100 crystals, our DFT code's and VASP's mean charges of an element differed by 0.01 e in the median, and by about 0.3 e at most, in perchlorates, where our DFT code's match a calculation with all the electrons."}, "notes": ["Sites are numbered by element in the order of the structure's list, and are given only where an element's atoms differ by 0.05 e or more.", "A Bader charge is not an oxidation state: in a salt it's usually smaller, and in an alloy it also counts how the atoms share the space.", "Our own script averages the atoms' charges, and gives any maximum of the density on a bond between two like atoms of a non-metal or metalloid to those atoms.", "Electrons between the atoms, as in an electride, count as an atom's unless the density has a maximum there.", "The remaining notes are on the crystal's structure and ground state.", "r²SCAN puts the magnetic metals Cr, Fe and Co too low in energy beside many of their compounds, so one that has been made can seem unstable, most of all where that element is among its competing phases.", "r²SCAN can give a metal moments that are too large, or that the real one lacks, and can choose the wrong order.", "r²SCAN's large moments on Mn made several metals' volumes over 5% too large in our tests."], "structure": {"cell": {"a": 4.058, "b": 12.169, "c": 5.752}, "sites": [["Cr", "2a", 0, 0, 0], ["Mn", "4l", 0, 0.5, 0.2576], ["Mn", "8n", 0, 0.1696, 0.253], ["Co", "2d", 0, 0, 0.5], ["Co", "4i", 0, 0.3344, 0], ["Co", "4j", 0, 0.3349, 0.5]], "relaxed_in": "r²SCAN", "starting_structure": "a calculated one from the Alexandria database"}, "values": {"mean_charges_e": {"Cr": 0.31, "Mn": 0.38, "Co": -0.52}, "charges_of_unlike_sites_e": {"Mn1": 0.33, "Mn2": 0.4}, "mean_basin_volumes_Å3": {"Cr": 11.7, "Mn": 11.0, "Co": 12.8}}, "ground_state": {"method": "r²SCAN", "program": "our DFT code", "energy_above_hull_meV_per_atom": 30, "magnetic_order": "ferrimagnetic"}, "run_times": {"this_property": ["Our DFT code, r²SCAN single point with Bader charges (12 atoms, 576 k-points, spin-polarised): 60 s on 16 vCPUs (AMD EPYC)."]}}